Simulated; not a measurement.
{"guest": "Ag", "face": "W(100)", "about": "Ag in place of W, from the face inwards. That bears on whether it gathers at the face of a growing film of W, or is buried in it.", "method": "Plane-wave PAW DFT in VASP 6.6.1, with its usual datasets at 450 eV. rev-vdW-DF2 made the structures, from the proposals of the learned potential PET-MAD. RPBE, BEEF-vdW and r²SCAN+rVV10 are single points on those, with all lengths scaled to each one's own lattice. The face is an ideal one, in a small cell with no other defect, and energies are electronic unless they say otherwise. The slab is W56, 9.4 Å thick with its lowest 16 atoms held, in a cell of 0.81 nm² by 23 Å. Its k-mesh is 3×3 for structures and 4×4 shifted for energies, which are extrapolated from a Gaussian smearing of 0.2 eV, and have a dipole correction. The slab's runs have no spin, and each state was tested for a magnet from one start in rev-vdW-DF2. Against rev-vdW-DF2's, lengths are +0.8% in RPBE, +0.5% in BEEF-vdW, -0.1% in r²SCAN+rVV10. The guest is counted from solid Ag, and the atom that it replaces from solid W.", "search": "One W atom was replaced in each of 4 of its planes. At each site, PET-MAD relaxed 32 starts up to 1.5 Å off the site, and DFT the lowest one or two that stayed within 2.4 Å of it and left the other atoms on theirs. Any structure in which whole planes of the film had slid was set aside, even if lower, since these values are for the unfaulted film. The guest may be lower between the atoms, on top of the face, or where a neighbour has filled the site, none of which is sought here, and nor is any barrier.", "known_errors": ["Our check against measurements, mostly quoted ones, had only lone atoms in pure metals, with no halogen and only two on a lattice site. It added the interstitials' zero-point energies. For the deepest H's energy against the enthalpy of solution in the bulk, in 14 cases (H), rev-vdW-DF2 was off by a mean 0.11 eV (24% of their mean size), and by 21% in the changes between them, which met our mark. The first figure is 42% in RPBE, 52% in BEEF-vdW and 23% in r²SCAN+rVV10. For the face's state against the deepest, beside the enthalpy of segregation, in 15 cases (C, S, Si and H), rev-vdW-DF2 was off by a mean 0.29 eV (23% of their mean size), and by 56% in the changes between them, which missed our mark. The first figure is 25% in RPBE, 25% in BEEF-vdW and 30% in r²SCAN+rVV10. Those on a lattice site were off by 0.70 eV (50%) and 0.75 eV (79%), against measurements that we had marked beforehand as weak.", "In random samples, the differences between a case's states and tops moved by a mean 0.01 eV (1% of their mean size) and at most 0.10 eV, in 174 cases, with two more k-points each way in rev-vdW-DF2. Lone atoms' formation energies then moved by a mean 0.01 eV (1% of their mean size) and at most 0.14 eV, in 171 cases. The Bader charges' grid wasn't tested.", "Our DFT code, a second code with its own datasets, differed on the energies between states and tops by a mean 0.02 eV (1% of their mean size) and at most 0.14 eV, in 122 cases, and in r²SCAN+rVV10 by a mean 0.02 eV (1% of their mean size) and at most 0.15 eV, in 122 cases. It didn't repeat the formation energies.", "On lattice sites, a larger slab moved those differences in rev-vdW-DF2 by a mean 0.11 eV (13% of their mean size) and at most 0.53 eV, in 18 cases, and the formation energies by a mean 0.09 eV (5% of their mean size) and at most 0.59 eV, in 20 cases.", "Between the atoms, a larger slab moved those differences in rev-vdW-DF2 by a mean 0.08 eV (4% of their mean size) and at most 0.37 eV, in 9 cases, and the formation energies by a mean 0.05 eV (4% of their mean size) and at most 0.20 eV, in 9 cases.", "With three times the starts, on the same potential, 1 of 119 states and 1 of 15 tops were new or over 0.05 eV lower."], "sites": [{"site_under_the_outermost_atoms_Å": 0.0, "the_guest_lies": "in the site", "formation_energy_eV": {"rev-vdW-DF2": -0.56, "RPBE": -0.49, "BEEF-vdW": -0.48, "r²SCAN+rVV10": -0.27, "range": "0.29 eV, 64% of their mean size", "signs": "agree"}, "energy_over_that_at_4.6_Å_eV": {"rev-vdW-DF2": -3.1, "RPBE": -3.15, "BEEF-vdW": -3.25, "r²SCAN+rVV10": -3.03, "range": "0.22 eV, 7% of their mean size", "signs": "agree"}, "in_rev-vdW-DF2": {"move_off_the_site_Å": 0.4, "height_over_the_clean_face's_outermost_atoms_Å": 0.31, "nearest_neighbours_Å": {"W": [2.87, 2.87, 2.87, 2.87, 3.2, 3.2, 3.2, 3.2, 3.37]}, "bader_charge_e": -0.33, "largest_move_of_a_film_atom_Å": 0.27, "it_and_its_neighbours_Å": "Ag 0.00 0.00 0.31; W 0.00 -2.26 -1.45; W -2.26 0.00 -1.45; W 2.26 0.00 -1.45; W 0.00 2.26 -1.45; W 2.25 -2.25 -0.07; W 2.25 2.25 -0.07; W -2.25 -2.25 -0.07; W -2.25 2.25 -0.07; W 0.00 0.00 -3.06"}}, {"site_under_the_outermost_atoms_Å": 1.5, "the_guest_lies": "in the site", "formation_energy_eV": {"rev-vdW-DF2": 1.85, "RPBE": 1.95, "BEEF-vdW": 2.01, "r²SCAN+rVV10": 2.1, "range": "0.25 eV, 13% of their mean size", "signs": "agree"}, "energy_over_that_at_4.6_Å_eV": {"rev-vdW-DF2": -0.69, "RPBE": -0.71, "BEEF-vdW": -0.76, "r²SCAN+rVV10": -0.66, "range": "0.10 eV, 14% of their mean size", "signs": "agree"}, "in_rev-vdW-DF2": {"move_off_the_site_Å": 0.44, "height_over_the_clean_face's_outermost_atoms_Å": -1.04, "nearest_neighbours_Å": {"W": [2.89, 2.89, 2.89, 2.89, 3.01, 3.01, 3.01, 3.01, 3.14, 3.14, 3.14, 3.14]}, "bader_charge_e": -0.47, "largest_move_of_a_film_atom_Å": 0.68, "it_and_its_neighbours_Å": "Ag 0.00 0.00 -1.04; W 0.00 -2.67 0.08; W 2.67 0.00 0.08; W -2.67 0.00 0.08; W 0.00 2.67 0.08; W -2.21 0.00 -3.08; W 0.00 -2.21 -3.08; W 0.00 2.21 -3.08; W 2.21 0.00 -3.08; W -2.20 2.20 -1.44; W 2.20 -2.20 -1.44; W -2.20 -2.20 -1.44; W 2.20 2.20 -1.44"}}, {"site_under_the_outermost_atoms_Å": 3.1, "the_guest_lies": "in the site", "formation_energy_eV": {"rev-vdW-DF2": 2.52, "RPBE": 2.62, "BEEF-vdW": 2.73, "r²SCAN+rVV10": 2.77, "range": "0.25 eV, 9% of their mean size", "signs": "agree"}, "energy_over_that_at_4.6_Å_eV": {"rev-vdW-DF2": -0.01, "RPBE": -0.04, "BEEF-vdW": -0.04, "r²SCAN+rVV10": 0.01, "range": "0.05 eV, of values near zero", "signs": "too near zero to tell"}, "in_rev-vdW-DF2": {"move_off_the_site_Å": 0.04, "height_over_the_clean_face's_outermost_atoms_Å": -3.09, "nearest_neighbours_Å": {"W": [2.73, 2.76, 2.76, 2.8, 2.81, 2.81, 2.81, 2.82, 3.09, 3.11, 3.11, 3.11, 3.22, 3.22]}, "bader_charge_e": -0.47, "largest_move_of_a_film_atom_Å": 0.06, "it_and_its_neighbours_Å": "Ag 0.00 0.00 -3.09; W 2.24 0.00 -4.67; W -0.06 -2.28 -4.66; W -0.06 2.28 -4.66; W -2.32 0.00 -4.65; W -2.26 0.00 -1.43; W -0.11 -2.26 -1.43; W -0.11 2.26 -1.43; W 2.27 0.00 -1.43; W 0.20 0.00 -0.01; W 2.16 -2.23 -3.07; W 2.16 2.23 -3.07; W -0.05 0.00 -6.20; W -2.31 2.24 -3.07; W -2.31 -2.24 -3.07"}}, {"site_under_the_outermost_atoms_Å": 4.6, "the_guest_lies": "in the site", "formation_energy_eV": {"rev-vdW-DF2": 2.53, "RPBE": 2.66, "BEEF-vdW": 2.76, "r²SCAN+rVV10": 2.76, "range": "0.23 eV, 9% of their mean size", "signs": "agree"}, "in_rev-vdW-DF2": {"move_off_the_site_Å": 0.02, "height_over_the_clean_face's_outermost_atoms_Å": -4.66, "nearest_neighbours_Å": {"W": [2.77, 2.78, 2.78, 2.79, 2.79, 2.79, 2.79, 2.79, 3.14, 3.14, 3.14, 3.15, 3.17, 3.17]}, "bader_charge_e": -0.51, "largest_move_of_a_film_atom_Å": 0.05, "it_and_its_neighbours_Å": "Ag 0.00 0.00 -4.66; W -2.26 0.00 -6.26; W 0.02 -2.27 -6.26; W 0.02 2.27 -6.26; W 2.27 0.00 -3.04; W 2.29 0.00 -6.25; W -2.28 0.00 -3.05; W 0.04 -2.28 -3.04; W 0.04 2.28 -3.04; W -2.21 -2.23 -4.64; W -2.21 2.23 -4.64; W -0.02 0.00 -1.52; W 0.02 0.00 -7.81; W 2.25 -2.23 -4.64; W 2.25 2.23 -4.64"}}], "run_times": ["rev-vdW-DF2 single points on a crystal at several volumes in VASP, 2 runs (1 atoms): 347 to 403 s each on 16 vCPUs (AMD EPYC).", "RPBE single points on a crystal at several volumes in VASP, 2 runs (1 atoms): 21 to 27 s each on 16 vCPUs (AMD EPYC).", "BEEF-vdW single points on a crystal at several volumes in VASP, 2 runs (1 atoms): 228 to 414 s each on 16 vCPUs (AMD EPYC, Intel Xeon).", "r²SCAN+rVV10 single points on a crystal at several volumes in VASP, 2 runs (1 atoms): 94 to 118 s each on 16 vCPUs (AMD EPYC).", "a search with the learned potential PET-MAD, 5 runs (56 atoms): 43 to 100 s each on 16 vCPUs (AMD EPYC, Intel Xeon).", "rev-vdW-DF2 relaxation of a slab in VASP, with the learned potential PET-MAD choosing the steps, 6 runs (56 atoms): 1,185 to 2,608 s each on 16 vCPUs (AMD EPYC, Intel Xeon).", "rev-vdW-DF2 single point on a slab in VASP, with Bader's charges by critic2, 5 runs (56 atoms): 825 to 1,039 s each on 16 vCPUs (AMD EPYC, Intel Xeon).", "RPBE, BEEF-vdW and r²SCAN+rVV10 single points on a slab in VASP, 5 runs (56 atoms): 3,154 to 5,602 s each on 16 vCPUs (AMD EPYC, Intel Xeon).", "rev-vdW-DF2 test for spin in VASP, 5 runs (56 atoms): 1,847 to 2,711 s each on 16 vCPUs (AMD EPYC)."]}